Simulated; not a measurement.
{"formula": "Na2Ni(NH3)2(NH2)4", "space_group": "I4/m", "property": "refractive index and optical absorption", "method": {"name": "r²SCAN+rVV10 by independent particles, moved to HSE06's gap, without excitons, local fields, phonons or spin–orbit coupling", "program": "dft", "known_error": "In our tests on three crystals of molecules or rare-gas atoms the refractive index was 6 to 9% too high, partly because their relaxed cells are denser than the measured ones."}, "notes": ["The onsets rest on HSE06's gap, which is too narrow in such crystals, and leave out excitons, which lower a real edge and so take back much of that error, or reverse it. In our two tests, that gap lay 0.3 and 0.4 eV above the measured edge of absorption."], "caution": "The crystal's structure or ground state is in some doubt; see the notes after the results.", "structure": {"cell": {"a": 8.73, "c": 10.426}, "sites": [["Na", "8h", 0.1273, 0.2156, 0], ["Ni", "4e", 0, 0, 0.1939], ["N", "8h", 0.2256, 0.4756, 0], ["N", "16i", 0.055, 0.7891, 0.1814], ["H", "8h", 0.147, 0.5618, 0], ["H", "16i", -0.0257, 0.716, 0.2173], ["H", "16i", -0.0066, 0.207, 0.4215], ["H", "16i", 0.146, 0.7693, 0.2401]], "relaxed_in": "r²SCAN+rVV10", "starting_structure": "a calculated one from the Materials Project"}, "values": {"refractive_index_at_long_wavelengths": 1.63, "electronic_permittivity": 2.67, "refractive_index_at_589_nm": 1.66, "refractive_index_at_589_nm_by_polarisation": {"across c": 1.67, "along c": 1.65}, "birefringence_at_long_wavelengths": 0.027, "birefringence_at_589_nm": 0.026, "abbe_number": 29, "onset_of_direct_absorption_at_1_per_μm_eV": 3.96, "onset_above_band_gap_eV": 0.36, "onset_of_direct_absorption_at_10_per_μm_eV": 5.57, "direct_absorption_at_589_nm_per_μm": 0, "efficiency_of_an_ideal_solar_cell_0.5_μm_thick_by_direct_absorption_percent": 0.1}, "ground_state": {"method": "r²SCAN+rVV10", "program": "dft", "energy_above_hull_meV_per_atom": 0, "magnetic_order": "none"}, "notes_on_the_results": {"notes": ["Every transition is moved up by 1.67 eV, which makes the least direct gap 3.60 eV, as in HSE06. That is also its band gap.", "The transition across r²SCAN+rVV10's least direct gap, at Γ, is forbidden or nearly so: its Kane energy 2|p|²/m is under 0.01 eV. The first transition at that point whose mean Kane energy is 1 eV or more lies 2.23 eV higher.", "Direct absorption that is under 1 per μm, but can still matter in a thick piece, begins at the least direct gap of 3.60 eV.", "Some polarisation reaches 1 per μm at 3.85 eV, and at 4.02 eV all of them do, a spread of 0.17 eV. By axis, it is first reached at 4.02 eV across c and 3.85 eV along c.", "Up to 11 eV, the mean ε₂, smoothed by 0.1 eV, has peaks of 4.7 at 6.5 eV, 0.99 at 7.7 eV and 2.3 at 8.7 eV.", "The remaining notes are on the crystal's structure and ground state.", "In our tests on crystals of molecules, so narrow a gap in r²SCAN+rVV10 was typically 40 to 50% narrower than HSE06's."]}, "run_times": {"this_property": ["HSE06 single point with band energies (46 atoms, 3×3×3 k-mesh, bands at 6 k-points): 23 s on 16 vCPUs (AMD EPYC).", "r²SCAN+rVV10 single point with independent-particle optics (46 atoms, 4×4×4 k-mesh, 193 bands, k·p interpolation between the k-points): 34 s on 16 vCPUs (AMD EPYC).", "r²SCAN+rVV10 single point with independent-particle optics (46 atoms, 4×4×4 k-mesh, 1 k-point for the optics, 68 empty bands): 17 s on 16 vCPUs (AMD EPYC).", "Together these used 20 vCPU-minutes."]}}